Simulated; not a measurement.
{"formula": "MgNiF4", "space_group": "I4_1md", "property": "phonon spectrum", "method": {"name": "harmonic phonons by finite displacements in r²SCAN+U", "program": "The DFT code for the forces and phonopy 4.13 for the interpolation, with our own scripts for the force constants and sums", "known_error": "In our tests of r²SCAN on magnetic insulators, mostly with a U, the highest optical frequency at Γ, without any longitudinal shift, was typically 1% from the measured one and at worst 35% (17 crystals), and the entropy, which lacks the spins' part, up to 22% too low (4)."}, "notes": ["The force constants are from frozen waves at 4 distinct wavevectors, on a superlattice that is at least 11 Å across.", "The LO–TO splitting is from Born charges and ε∞ found by perturbation theory with PBEsol+U, on the crystal as relaxed in PBEsol+U, with a U of 6.2 eV on Ni, so the longitudinal modes and the highest frequency are less sure than the rest.", "The optical frequencies at Γ are without the shift of the longitudinal modes.", "The sums over the modes are given whether or not the crystal survives to each temperature, and leave out anharmonicity, thermal expansion and the spins' part.", "An instability between the calculated wavevectors could be missed, as could a weak one to a uniform strain.", "The Debye temperature is that of a Debye spectrum with the same mean frequency, and can lie far from the usual one, which rests on the sound waves.", "The dispersion's lines are in the reciprocal axes of the conventional cell, and run from Γ up to the wave that doubles the primitive cell. A point with * is interpolated, which is least sure for the lowest branches, and can make a real mode imaginary. At ζ = 0 the longitudinal modes have their shift for that direction.", "Wavevectors q are in the reciprocal axes of the conventional cell.", "The remaining notes are on the crystal's structure and ground state.", "In our tests on five chlorides and bromides, the gap in r²SCAN with a U was up to 1.5 eV too narrow. We have tested no fluoride, whose gap may be several eV too narrow.", "r²SCAN+U can choose the wrong magnetic order, or give one to a crystal that really has none."], "values": {"has_imaginary_modes": false, "highest_frequency_cm-1": 583, "optical_frequencies_at_gamma_cm-1": [73, 114, 114, 174, 190, 190, 223, 223, 229, 229, 259, 259, 279, 303, 303, 312, 321, 362, 362, 366, 377, 389, 389, 411, 417, 422, 423, 423, 457, 457, 499, 504, 534], "highest_longitudinal_frequency_at_gamma_cm-1": 583, "frequencies_at_zone_boundary_cm-1": {"q = (0, 0, 1)": [101, 101, 128, 128, 183, 183, 185, 185, 198, 198, 210, 210, 215, 215, 221, 221, 304, 304, 330, 330, 379, 379, 397, 397, 397, 397, 407, 407, 431, 431, 462, 462, 496, 496, 514, 514], "q = (1/2, 0, 1/2)": [107, 117, 126, 140, 140, 146, 177, 198, 199, 203, 223, 223, 227, 229, 256, 262, 292, 308, 310, 340, 340, 349, 353, 373, 380, 390, 403, 428, 433, 447, 467, 479, 489, 508, 521, 555], "q = (1/2, 1/2, 0)": [118, 118, 128, 128, 153, 153, 186, 186, 191, 191, 213, 213, 229, 229, 253, 253, 308, 308, 321, 321, 337, 337, 368, 368, 387, 387, 433, 433, 435, 435, 444, 444, 498, 498, 562, 562]}, "dispersion_cm-1": {"(ζ, 0, 0)": {"ζ = 0": [0, 0, 0, 73, 114, 114, 174, 190, 190, 223, 225, 229, 243, 259, 279, 280, 303, 303, 312, 321, 362, 366, 366, 377, 389, 392, 411, 417, 422, 423, 424, 457, 499, 504, 534, 583], "ζ = 1/2*": [63, 85, 126, 145, 148, 152, 162, 194, 197, 199, 212, 214, 222, 240, 245, 257, 305, 307, 316, 334, 343, 367, 376, 379, 388, 394, 413, 417, 426, 434, 450, 459, 498, 504, 532, 562], "ζ = 1": [101, 101, 128, 128, 183, 183, 185, 185, 198, 198, 210, 210, 215, 215, 221, 221, 304, 304, 330, 330, 379, 379, 397, 397, 397, 397, 407, 407, 431, 431, 462, 462, 496, 496, 514, 514]}, "(ζ, ζ, 0)": {"ζ = 0": [0, 0, 0, 73, 114, 114, 174, 190, 190, 223, 225, 229, 243, 259, 279, 280, 303, 303, 312, 321, 362, 366, 366, 377, 389, 392, 411, 417, 422, 423, 424, 457, 499, 504, 534, 583], "ζ = 1/4*": [62, 85, 98, 110, 134, 135, 158, 192, 192, 214, 216, 222, 234, 246, 264, 275, 303, 307, 316, 327, 346, 347, 369, 379, 387, 390, 421, 422, 428, 429, 432, 452, 501, 502, 542, 577], "ζ = 1/2": [118, 118, 128, 128, 153, 153, 186, 186, 191, 191, 213, 213, 229, 229, 253, 253, 308, 308, 321, 321, 337, 337, 368, 368, 387, 387, 433, 433, 435, 435, 444, 444, 498, 498, 562, 562]}, "(0, 0, ζ)": {"ζ = 0": [0, 0, 0, 73, 114, 114, 174, 190, 190, 223, 223, 229, 229, 259, 259, 279, 303, 303, 313, 321, 362, 362, 377, 384, 389, 389, 413, 422, 423, 423, 457, 457, 499, 499, 534, 577], "ζ = 1/2*": [99, 99, 130, 131, 131, 168, 168, 179, 187, 189, 208, 208, 215, 247, 262, 291, 291, 291, 339, 339, 357, 357, 382, 382, 383, 394, 418, 426, 428, 428, 446, 446, 499, 501, 522, 558], "ζ = 1": [101, 101, 128, 128, 183, 183, 185, 185, 198, 198, 210, 210, 215, 215, 221, 221, 304, 304, 330, 330, 379, 379, 397, 397, 397, 397, 407, 407, 431, 431, 462, 462, 496, 496, 514, 514]}}, "density_of_states": {"bin_width_cm-1": 40, "percent_of_modes": [0, 1, 4, 11, 10, 12, 6, 7, 10, 11, 8, 8, 6, 4, 1]}, "mean_frequency_cm-1": 308, "mean_frequency_by_element_cm-1": {"Mg": 346, "Ni": 239, "F": 316}, "debye_temperature_of_the_mean_frequency_K": 592, "widest_gap_cm-1": 0, "zero_point_energy_meV_per_atom": 57.4, "vibrational_free_energy_meV_per_atom": {"50 K": 57, "100 K": 56, "200 K": 47, "298 K": 31, "600 K": -59, "1000 K": -235}, "vibrational_entropy_J_per_K_mol_atoms": {"50 K": 0.8, "100 K": 4.1, "200 K": 12.7, "298 K": 20.1, "600 K": 35.8, "1000 K": 48.1}, "isochoric_heat_capacity_J_per_K_mol_atoms": {"50 K": 2.2, "100 K": 8.1, "200 K": 16.7, "298 K": 20.4, "600 K": 23.7, "1000 K": 24.5}, "isochoric_specific_heat_at_298_K_J_per_g_K": 0.771, "mean_on_site_force_constant_N_per_m": {"Mg": 194, "Ni": 242, "F": 131}, "rms_displacement_along_one_axis_at_298_K_Å": {"Mg": 0.077, "Ni": 0.071, "F": 0.093}, "rms_displacement_along_one_axis_at_0_K_Å": {"Mg": 0.05, "Ni": 0.039, "F": 0.059}, "rms_displacement_by_axis_at_298_K_Å": {"Mg": {"c": 0.072, "perpendicular to c": 0.08}, "Ni": {"c": 0.067, "perpendicular to c": 0.073}, "F": {"c": 0.083, "perpendicular to c": 0.098}}}, "structure": {"cell": {"a": 6.57, "c": 6.117}, "sites": [["Mg", "4a", 0, 0, 0], ["Ni", "4a", 0, 0, 0.4972], ["F", "8b", 0, 0.196, 0.7504], ["F", "8b", 0, 0.1982, 0.2456]], "relaxed_in": "r²SCAN+U (U = 2.4 eV on Ni)", "starting_structure": "a calculated one from the Alexandria database"}, "ground_state": {"method": "r²SCAN+U", "program": "dft", "energy_above_hull_meV_per_atom": 1, "magnetic_order": "antiferromagnetic"}, "notes_on_the_results": {"notes": ["The zone's boundary is listed only where a wave doubles the cell. The softest mode there has 51% of its kinetic energy on Ni, 31% on F and 17% on Mg, and moves the atoms mostly perpendicular to c. Ni moves furthest.", "The spectrum has no gap wider than 6 cm⁻¹.", "The forces are those of its calculated antiferromagnetic order at 0 K."]}, "run_times": {"this_property": ["r²SCAN+U single point, 13 runs (12 atoms, 4×4×4 k-mesh, spin-polarised): 19 to 29 s each on 4 vCPUs (AMD EPYC), summing to 5.4 min.", "r²SCAN+U single point, 37 runs (24 atoms, 32 k-points, spin-polarised): 12 to 19 s each on 16 vCPUs (AMD EPYC), summing to 9.4 min.", "PBEsol+U single point, 2 runs (12 atoms, spin-polarised): 12 s (4×4×4 k-mesh) and 20 s (256 k-points) on 4 vCPUs (AMD EPYC).", "PBEsol+U relaxation (12 atoms, 4×4×4 k-mesh, spin-polarised, 5 steps): 20 s on 4 vCPUs (AMD EPYC).", "PBEsol+U single point with band energies (12 atoms, 256 k-points, bands at 95 k-points, spin-polarised): 15 s on 16 vCPUs (AMD EPYC).", "PBEsol+U single point with band energies (12 atoms, 256 k-points, bands at 17 k-points, spin-polarised): 33 s on 4 vCPUs (AMD EPYC).", "PBEsol+U DFPT permittivity and Born charges with their ground state (12 atoms, 4×4×4 k-mesh, further k-points of its own for the field's response, spin-polarised): 19 s on 16 vCPUs (AMD EPYC).", "phonopy, phonon spectrum and thermal properties from given force constants (12 atoms): 6 s on 4 vCPUs (AMD EPYC).", "phonopy, phonon density of states from given force constants (12 atoms): 3 s on 4 vCPUs (AMD EPYC).", "phonopy, phonon dispersion from given force constants (12 atoms): 2 s on 4 vCPUs (AMD EPYC).", "Together these used 3.1 vCPU-hours."]}}